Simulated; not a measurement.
{"formula": "Rb3KAu2Bi2", "space_group": "Pm", "property": "band gap", "method": {"name": "HSE06, without phonons or spin–orbit coupling, but for the values that name the coupling", "program": "dft", "known_error": "In our tests on 56 compounds of Tl, Pb or Bi, HSE06 without spin–orbit coupling missed the measured gap by 0.5 eV on average, and was usually too wide."}, "notes": ["The change that spin–orbit coupling makes to the gap is from HSE06 made self-consistent with it.", "In our tests on 16 gaps under 4 eV, HSE06 with the coupling was 0.2 eV narrower than measured on average, and it can be 1 eV narrower in an ionic crystal.", "Coordinates of k are in the reciprocal axes of the conventional cell."], "structure": {"cell": {"a": 6.551, "b": 6.85, "c": 6.991, "beta": 108.44}, "sites": [["Rb", "1a", 0, 0, 0], ["Rb", "1a", 0.35, 0, 0.677], ["Rb", "1b", 0.3386, 0.5, 0.3894], ["K", "1b", 0.6854, 0.5, 0.0649], ["Au", "2c", 0.8477, 0.2532, 0.5257], ["Bi", "1a", 0.5857, 0, 0.2544], ["Bi", "1b", 0.1013, 0.5, 0.8122]], "relaxed_in": "r²SCAN+rVV10", "starting_structure": "a calculated one from the Open Quantum Materials Database"}, "values": {"band_gap_eV": 1.47, "gap_type": "indirect, but nearly direct", "valence_top_at": "zone-boundary point k = (0.5, 0, −0.5)", "conduction_bottom_at": "Γ", "least_direct_gap_eV": 1.49, "least_direct_gap_at": "Γ", "band_gap_with_spin_orbit_eV": 1.26, "gap_type_with_spin_orbit": "indirect", "least_direct_gap_with_spin_orbit_eV": 1.47}, "ground_state": {"method": "r²SCAN+rVV10", "program": "dft", "energy_above_hull_meV_per_atom": 2, "band_gap_eV": 1.24, "band_gap_with_spin_orbit_eV": 1.09, "magnetic_order": "none"}, "run_times": {"this_property": ["HSE06 single point with band energies (8 atoms, 48 k-points, bands at 5 k-points): 15 s on 16 vCPUs (AMD EPYC).", "HSE06 single point with band energies (8 atoms, 20 k-points, bands at 3 k-points): 71 s on 16 vCPUs (Intel Xeon).", "HSE06+SOC single point with band energies (8 atoms, 20 k-points, bands at 3 k-points): 4.1 min on 16 vCPUs (Intel Xeon).", "Together these used 88 vCPU-minutes."]}}